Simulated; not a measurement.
{"formula": "NdMgNi4H7", "space_group": "F-43m", "property": "orbital make-up of the electronic states", "method": {"name": "r²SCAN, with Löwdin's projections of the states", "program": "our DFT code", "known_error": "In our tests on 61 crystals, our DFT code and VASP agreed within 0.05 eV on a centre and 1 point on a share nine times in ten, but another choice of orbitals often changes a share by 10 to 60% of itself, and typically moves a centre by 0.1 eV, or by 0.3 for an early metal's d and 0.7 for a metal's p."}, "notes": ["Our DFT code projects the states on free atoms' orbitals, made orthogonal by Löwdin's method, and our own script averages over energy, so counts and shares are approximate.", "A shell's centre is the mean energy of the middle 80% of its filled states, over all its element's atoms, and its marks are the means around their 10% and 90% points. Its count includes its share of the bonds, so a formally empty shell has one too.", "Energies are from the Fermi level, and states are counted down to −12 eV, or −17 for Nd 5d. A shell may have gaps between its marks, so its centre is a mean and needn't be a level. Weight in a distant band can pull a mark far out, and the centre too.", "Densities of states are of both spins, and are converged to about 5%, except beside narrow peaks and in dips. Those at the Fermi level are averaged over about 0.1 eV, so beside a steep edge they take in its tail.", "The rest of the states lies in shells that aren't named, such as most elements' outer s, or in no orbital, as between the atoms. Most metals' empty p shells aren't projected on, so their neighbours' counts and shares take in part of that weight.", "The d shell of Nd is wide enough to take in part of the neighbours' states, so its weight in the filled states and at the Fermi level can be too high.", "The remaining notes are on the crystal's structure and ground state.", "Nd is calculated as trivalent, with its 4f electrons held in the core, so their moment and levels are left out. Its PAW file is pslibrary's, regenerated with an added f projector that was set by agreement with VASP."], "caution": "The crystal's structure or ground state is in some doubt; see the notes after the results.", "values": {"filled_shells": {"Nd 5d": {"electrons_per_atom": 2.3, "centre_eV": -3.85, "lower_mark_eV": -7.9, "upper_mark_eV": -0.9}, "Ni 3d": {"electrons_per_atom": 8.9, "centre_eV": -2.18, "lower_mark_eV": -4.2, "upper_mark_eV": -1.0}, "H 1s": {"electrons_per_atom": 1.3, "centre_eV": -7.04, "lower_mark_eV": -9.2, "upper_mark_eV": -3.4}}, "states_at_the_fermi_level_per_eV_per_atom": 0.35, "mean_states_per_eV_per_atom_in_ranges_from_the_fermi_level": {"−1.5 to 0 eV": 0.5, "−0.3 to 0 eV": 0.3, "0 to 0.3 eV": 0.32, "0 to 1.5 eV": 0.23}, "shares_at_the_fermi_level_percent": {"Ni 3d": 75, "H 1s": 11, "Nd 5d": 9, "the rest": 5}, "states_at_the_fermi_level_per_eV_per_atom_of_its_element": {"Nd 5d": 0.41, "Ni 3d": 0.86, "H 1s": 0.071}}, "structure": {"cell": {"a": 7.633}, "sites": [["Nd", "4a", 0, 0, 0], ["Mg", "4c", 0.25, 0.25, 0.25], ["Ni", "16e", 0.6227, 0.6227, 0.6227], ["H", "4b", 0.5, 0.5, 0.5], ["H", "24g", 0.5106, 0.25, 0.25]], "relaxed_in": "r²SCAN", "starting_structure": "a calculated one from the Materials Project"}, "ground_state": {"method": "r²SCAN", "program": "our DFT code", "energy_above_hull_meV_per_atom": 100, "magnetic_order_without_4f_moments": "antiferromagnetic", "kind_of_order_is_decided_in_this_method": false}, "notes_on_the_results": {"notes": ["Within 1.5 eV of the Fermi level the density of states, per eV and atom and averaged over about 0.1 eV, is highest (1.65) at −1.40 eV. Unaveraged, it is under 0.002, as in a gap or a very light band, from about +0.82 to +1.02 eV.", "The remaining notes are on the crystal's structure and ground state.", "The magnetic order is undecided, since the lowest states are too close to rank with confidence. DFT often gives a metal weak moments, outside its 4f shells, that the real one lacks, so this one's may not be real.", "In its magnetic order, a distortion strains the crystal by up to 0.3% and shifts atoms by up to 0.03 Å, which is averaged out in the structure that is given."]}, "run_times": {"this_property": ["Our DFT code, r²SCAN single point with density of states (26 atoms, 8×8×8 k-mesh, 14×14×14 k-mesh for the density of states, spin-polarised): 2.0 min on 16 vCPUs (AMD EPYC)."]}}